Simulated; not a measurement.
{"title": "I₂ breaking the Ge–Ge back bond of (*Ge)₂(*GeI)GeI, on Ge(100)-(2×1), with one I on each dimer atom", "sort": "cleavage of a back bond", "process": "chemical etching, by neutral molecules or atoms in a vacuum, with no ions, light or solvent", "equation": "(*Ge)₂(*GeI)GeI + I₂(g) → (*Ge)(*GeI)GeI₂ + *GeI", "notation": "A star marks an atom that is bound to the rest of the solid, a dot a dangling bond, and (g) one molecule or atom in the gas.", "surface": "Ge(100)-(2×1), with one I on each dimer atom. It was made from the H-ended face, with I in place of each H.", "molecules": ["I₂, iodine"], "series": [{"series": "A molecule breaks one of a surface atom's bonds (the proton's relay: none; the surface: Ge(100)-(2×1), with one I on each dimer atom; the site: 1; the bond: to *Ge (a back bond); the atom's end groups: I; the atom's bonds to the solid: 3)", "what_changes": "the etchant", "here": "I₂"}, {"series": "A molecule breaks one of a surface atom's bonds (the etchant: I₂; the proton's relay: none; the surface: Ge(100)-(2×1), with one I on each dimer atom; the site: 1; the atom's end groups: I; the atom's bonds to the solid: 3; the kind of bond: one to the solid)", "what_changes": "the bond", "here": "to *Ge (a back bond)"}, {"series": "A molecule breaks one of a surface atom's bonds (the etchant: I₂; the proton's relay: none; the atom's end groups: I; the atom's bonds to the solid: 3; the kind of bond: one to the solid)", "what_changes": "the surface and its site, and where an atom has unlike bonds the one that breaks", "here": "Ge(100)-(2×1), with one I on each dimer atom; site 1; (*Ge)₂(*GeI)GeI; bond to *Ge (a back bond)"}, {"series": "A molecule breaks one of a surface atom's bonds (the etchant: X₂; the proton's relay: none; the surface: Ge(100)-(2×1), with one X on each dimer atom; the site: 1; the bond: to *Ge (a back bond); the atom's end groups: X; the atom's bonds to the solid: 3)", "what_changes": "the halogen X", "here": "I"}], "method": {"slab": "The slab was cut from the bulk crystal, with 7 atomic layers and an H-capped back. The lowest 2 layers and their H are held. For this record DFT relaxed all but the 32 held atoms of the slab's 80 (Ge₅₆H₁₆I₈), in a periodic cell of 11.31 by 11.31 Å at 90° (1.28 nm²) that is 30 Å high. The cell's sides and the held atoms' places were set beforehand, with our DFT code, another plane-wave PAW code.", "dft": "Plane-wave PAW DFT in VASP 6.6.1, with a cutoff of 500 eV, a 2×2 mesh of k-points shifted from Γ by 0.5 and 0.5 of a step, Gaussian smearing of 0.01 eV and a dipole correction. Each gas is one molecule in a box, at the same cutoff. The PAW datasets are VASP's Ge_GW, Ge_d, H_GW and I, whose projectors are applied in real space on slabs. Of an element's two, the one with the d shell as valence is for its atoms in the bonds that the search named, those that leave, those bound to N, O or F before the step, and a gas's. Structures were converged on r²SCAN+rVV10's own forces, to 0.045 eV/Å unless a doubt says otherwise, by our optimiser, in which a learned potential only chooses the next point. Each energy is then a single point from a fresh start, with its total moment held at a whole number. Where a closed shell on a slab had orbitals that polarise easily, or a narrow gap, a start with opposed moments was tried too, and a triplet if that won, if the gap was narrow or, in r²SCAN+rVV10, if one atom had filled and empty levels close together. A molecule with a small gap was tried at other total moments. Other methods began from r²SCAN+rVV10's moments, and on a slab kept an open shell's total. The lowest state is given, and that search can miss a lower one. The values in HSE06-D3(BJ), rev-vdW-DF2 and RPBE are such single points on r²SCAN+rVV10's structures, and not those methods' own minima or saddles. RPBE has no dispersion term, so can put a state that dispersion binds, as it does a large adsorbed molecule, far too high. Short launches in RPBE start each run, seed its spins, and print the charges of r²SCAN+rVV10's orbitals, which they then hold still. Their energies and forces, of which VASP can warn, aren't used. HSE06's exact exchange is on VASP's coarser grid (PRECFOCK = Fast), which by an estimate puts about 1% of such cases off by 0.02 to 0.05 eV, or over 10% of a small value.", "search": "Paths were searched with the potential PET-MAD (PET-MAD-S 1.6, learned from r²SCAN without spin), with D3(BJ) added. From 2 choices of reacting atoms it relaxed 80 poses with the bonds half made, tried to climb from 16 of them to saddles, and drove the bonds from 26 other starts, and found 0 paths. One of the lowest paths was then tried in DFT. Each saddle has a negative curvature in DFT, and was followed down on both sides. A lower path, or another reaction altogether, may exist. Any barrier between the gas and the path's start wasn't searched for in DFT. Beside those counts, a second search from 40 new starts, with another learned potential, offered DFT one further path. The path that is given came from it. Paths that begin after some other reaction were refused. That was so for 9 of the first search's tries, so another reaction may come first. The lowest product was also sought by a second search, from new starts. Products with no other broken bond were also sought from every side of the bond. A further try sought open lines along which to lead the etchant to the bond, but none looked promising in PET-MAD, so DFT followed none.", "zero_point_terms": "They are harmonic, from the vibrations of 10 atoms at and around the reacting bonds, with all the others held. DFT's are from central differences of 0.03 Å, which soften the turning of an X–H, so that a free H₂'s or HF's reads up to about 200i cm⁻¹. "}, "known_errors": ["Where 17 saddles from the same search were set against experiments, mostly for small molecules on silicon and metals, r²SCAN+rVV10's energy from the gas was off by 0.38 eV on average (70% of their mean size), and too low in 16. Against seven measured activation energies of eliminations from silanes, halodisilanes and germanes in the gas, r²SCAN+rVV10 with zero-point terms was off by 0.18 eV on average (8%), and missed our mark on the changes between like reactions (0.28 eV off, or about 100% of their mean size). On those molecules ωB97M-V (7%) and CCSD(T) (5%) met our marks. The highest step of one atom's removal didn't predict the measured activation energies of eight whole etches of Si and SiO₂, and missed our mark. Three of those, all by halogens or their atoms, had a stage for which no path to a stable product was found, and the other five were off by 0.8 eV on average (about 80%). These checks, and any counts of repeated searches, are from calculations in our DFT code, another code. The quickest 26 of 28 steps that were searched afresh in both codes had the same sort of outcome, though in one a search found only a part of the path. Their r²SCAN+rVV10 barriers and other energies differed by a mean 0.018 eV (under 2%), and by at most 0.05 eV but for two reaction energies (0.13 and 0.28 eV), whose searches probably found different products. The other 2 weren't compared.", "In a random 44 steps with a whole barrier, a harder search from another seed moved that by a mean 0.04 eV (3%), and lowered no highest saddle by over 0.05 eV, but in two it found only a barrier 0.3 or 0.5 eV (5 or 48%) higher. Of eight with a partial or stray path, it lowered one by 1.05 eV (75% of those barriers' mean). Of 11 with no barrier, it gave a saddle in one. ", "Energies are electronic ones, extrapolated to no smearing, with no zero-point, thermal or entropy terms and no spin–orbit coupling. They hold for this slab and coverage, and the slab's size wasn't varied for this case."], "doubts": ["In this step both of the molecule's halves form new bonds. A step in which one atom is taken and the rest escapes as a radical wasn't searched, and may be easier.", "Some of these results are doubtful; see the notes after them."], "reacting_bonds": {"mechanism_searched": "The reacting Ge atom gains I, and the Ge atom from which it parts gains I.", "site_and_mechanism": "directly", "bonds_to_form": ["Ge49–I81", "Ge41–I82"], "bonds_to_break": ["I81–I82", "Ge49–Ge41"]}, "outcome": "Three saddles were found on the path. The etchant first binds elsewhere (I77–I81), so the path includes its moves there and back.", "values": [{"quantity": "barrier, on a path where the etchant first binds elsewhere", "definition": "The energy of saddle 3 less that of the adsorbed complex. It's the path's largest rise from a minimum to a later saddle. The path itself starts 1.36 eV above the latter, and no barrier between those two was calculated.", "eV": {"r²SCAN+rVV10": 2.11, "HSE06-D3(BJ)": 1.93, "rev-vdW-DF2": 1.61, "RPBE": 2.96}, "agreement": "The slab's 3 methods with dispersion span 0.50 eV, or 24% of r²SCAN+rVV10's value.", "zero_point_term_to_add_eV": {"r²SCAN+rVV10": 0.0}}, {"quantity": "saddle's energy from the gas, on a path where the etchant first binds elsewhere", "definition": "The energy of saddle 3 less that of the reactants apart. It's negative where the saddle lies below the gas's level.", "eV": {"r²SCAN+rVV10": 1.77, "HSE06-D3(BJ)": 1.49, "rev-vdW-DF2": 1.24, "RPBE": 3.02}, "agreement": "The slab's 3 methods with dispersion agree on the sign, and span 0.53 eV, or 30% of r²SCAN+rVV10's value. RPBE, without dispersion, has the same sign as r²SCAN+rVV10.", "zero_point_term_to_add_eV": {"r²SCAN+rVV10": 0.0}}, {"quantity": "reverse barrier, on a path where the etchant first binds elsewhere", "definition": "The energy of saddle 3 less that of the path's end. It's the largest such rise on the way back from the path's end.", "eV": {"r²SCAN+rVV10": 0.3, "HSE06-D3(BJ)": 0.56, "rev-vdW-DF2": 0.28, "RPBE": 0.04}, "agreement": "The slab's 3 methods with dispersion span 0.28 eV, or 93% of r²SCAN+rVV10's value.", "zero_point_term_to_add_eV": {"r²SCAN+rVV10": -0.01}}, {"quantity": "largest rise, on a path where the etchant first binds elsewhere", "definition": "Each method's own largest rise from one state to a later one, between the reactants and the products, among the states that it calculated. In r²SCAN+rVV10 it's from the adsorbed complex to saddle 3.", "eV": {"r²SCAN+rVV10": 2.11, "HSE06-D3(BJ)": 1.93, "rev-vdW-DF2": 1.61, "RPBE": 3.02}, "agreement": "The slab's 3 methods with dispersion span 0.50 eV, or 24% of r²SCAN+rVV10's value.", "zero_point_term_to_add_eV": {"r²SCAN+rVV10": 0.0}}, {"quantity": "adsorption energy", "definition": "The energy of the adsorbed complex less that of the reactants apart. It's negative where the gas binds, before it reacts. Only places near the reacting sites were searched.", "eV": {"r²SCAN+rVV10": -0.34, "HSE06-D3(BJ)": -0.44, "rev-vdW-DF2": -0.38, "RPBE": 0.07}, "agreement": "The slab's 3 methods with dispersion agree on the sign, and span 0.10 eV, or 29% of r²SCAN+rVV10's value. RPBE, without dispersion, has the opposite sign to r²SCAN+rVV10.", "zero_point_term_to_add_eV": {"r²SCAN+rVV10": 0.01}}, {"quantity": "reaction energy", "definition": "The energy of the path's end less that of the reactants apart. It's negative where the step releases energy. The product is the minimum in which this path ends, and may not be the lowest.", "eV": {"r²SCAN+rVV10": 1.47, "HSE06-D3(BJ)": 0.92, "rev-vdW-DF2": 0.95, "RPBE": 2.98}, "agreement": "The slab's 3 methods with dispersion agree on the sign, and span 0.55 eV, or 37% of r²SCAN+rVV10's value. RPBE, without dispersion, has the same sign as r²SCAN+rVV10.", "zero_point_term_to_add_eV": {"r²SCAN+rVV10": 0.02}}], "notes": ["Where two minima follow each other on the path, the saddle between them wasn't located. They can differ in conformation or in bonding.", "A separate search over sites and conformers found no product of this equation alone that lies more than 0.05 eV below this path's.", "HSE06-D3(BJ)'s values, and any that build on them, are less sure for saddle 3, where r²SCAN+rVV10's gap is under 0.3 eV, since exact exchange on so few k-points can open a false gap."], "states": {"about": "All of these are r²SCAN+rVV10's, unless a key names another method. An atom's number is its place in the cell, and a bonded neighbour is any atom within about 1.3 times the sum of the covalent radii, which at a saddle can be a mere contact. Energies count from the surface before the step, with any arriving gas far away. An imaginary wavenumber is from DFT's curvature along a direction that the optimiser's model gave, so its size is roughly a lower limit. A slab's gap and edges are those of the whole thin slab at its k-points, surface states and underside included, so they aren't the material's own. Those points omit Γ, so they can overstate even the slab's gap, and serve only to compare states. Where a molecule has no bound empty level, its LUMO is a state of its box. The dipole is the whole cell's, and is positive where its positive end is on top. Bader's charges are left out where their basins were doubtful, and on a slab with covalent bonds between like atoms, where their signs can mislead. Hirshfeld's are on another scale, and are usually several times smaller. ", "in_order": [{"state": "the surface before the step", "is": "a minimum", "lengths_Å": {"Ge49–Ge41": 2.43}, "bonded_neighbours_Å": {"Ge41": "Ge49 2.43, Ge36 2.45, Ge33 2.47, Ge56 2.47", "Ge49": "Ge41 2.43, Ge42 2.43, Ge52 2.52, I73 2.52"}, "hirshfeld_charges_e": {"Ge41": -0.01, "Ge49": 0.04}, "gap_eV": {"r²SCAN+rVV10": 1.13, "HSE06-D3(BJ)": 1.51}, "band_edges_from_the_vacuum_eV": {"r²SCAN+rVV10": {"highest_filled": -5.54, "lowest_empty": -4.41}, "HSE06-D3(BJ)": {"highest_filled": -5.82, "lowest_empty": -4.31}}, "dipole_e_Å": -0.6}, {"state": "the arriving gas", "is": "a molecule of I₂", "lengths_Å": {"I81–I82": 2.67}, "bonded_neighbours_Å": {"I81": "I82 2.67", "I82": "I81 2.67"}, "hirshfeld_charges_e": {"I81": 0.0, "I82": 0.0}, "homo_lumo_gap_eV": {"r²SCAN+rVV10": 2.16, "HSE06-D3(BJ)": 2.98}}, {"state": "the adsorbed complex", "is": "a minimum off the path, the lowest that was found with the gas whole, which may lie at another site", "energy_eV": -0.34, "lengths_Å": {"I81–I82": 2.7, "I82–I80": 3.38, "I82–I73": 3.87}, "bonded_neighbours_Å": {"I73": "Ge49 2.52", "I80": "Ge56 2.55", "I81": "I82 2.70", "I82": "I81 2.70"}, "hirshfeld_charges_e": {"I73": -0.04, "I80": -0.03, "I81": -0.05, "I82": -0.01}, "gap_eV": {"r²SCAN+rVV10": 1.13, "HSE06-D3(BJ)": 1.51}, "dipole_e_Å": -0.8}, {"state": "the path's start", "is": "a minimum", "energy_eV": 1.01, "lengths_Å": {"Ge49–I81": 5.53, "Ge41–I82": 3.4, "I81–I82": 2.7, "Ge49–Ge41": 2.48}}, {"state": "saddle 1", "is": "a saddle", "energy_eV": 1.21, "lengths_Å": {"Ge49–I81": 5.29, "Ge41–I82": 3.1, "I81–I82": 2.76, "Ge49–Ge41": 2.64}, "angles_deg": {"I82–I81–Ge49": 27, "Ge41–Ge49–I81": 87, "I81–I82–Ge41": 161, "Ge49–Ge41–I82": 64}, "bonded_neighbours_Å": {"Ge41": "Ge56 2.48, Ge33 2.51, Ge36 2.53, Ge49 2.64, I82 3.10", "Ge49": "Ge42 2.49, Ge52 2.52, Ge41 2.64, I73 2.58, I82 3.09", "I81": "I82 2.76", "I82": "I81 2.76, Ge49 3.09, Ge41 3.10"}, "hirshfeld_charges_e": {"Ge41": -0.01, "Ge49": 0.07, "I81": -0.06, "I82": 0.06}, "gap_eV": {"r²SCAN+rVV10": 0.89, "HSE06-D3(BJ)": 1.27}, "dipole_e_Å": -0.66}, {"state": "intermediate 1", "is": "a minimum", "energy_eV": 0.95, "lengths_Å": {"Ge49–I81": 4.6, "Ge41–I82": 2.79, "I81–I82": 3.01, "Ge49–Ge41": 3.45}, "other_bonds_since_the_reactants": "Ge49–I82 formed"}, {"state": "saddle 2", "is": "a saddle", "energy_eV": 1.11, "lengths_Å": {"Ge49–I81": 5.6, "Ge41–I82": 2.72, "I81–I82": 3.75, "Ge49–Ge41": 3.65}, "angles_deg": {"I82–I81–Ge49": 23, "Ge41–Ge49–I81": 80, "I81–I82–Ge41": 143, "Ge49–Ge41–I82": 46}, "bonded_neighbours_Å": {"Ge41": "Ge56 2.45, Ge33 2.45, Ge36 2.50, I82 2.72", "Ge49": "Ge42 2.50, Ge52 2.51, I73 2.53, I82 2.62", "I81": "I77 3.15", "I82": "Ge49 2.62, Ge41 2.72"}, "hirshfeld_charges_e": {"Ge41": 0.04, "Ge49": 0.1, "I81": -0.3, "I82": 0.14}, "gap_eV": {"r²SCAN+rVV10": 0.85, "HSE06-D3(BJ)": 1.22}, "dipole_e_Å": -1.15, "other_bonds_since_the_reactants": "I77–I81 formed"}, {"state": "intermediate 2", "is": "a minimum", "energy_eV": 1.1, "lengths_Å": {"Ge49–I81": 6.29, "Ge41–I82": 2.68, "I81–I82": 4.51, "Ge49–Ge41": 3.72}, "other_bonds_since_the_reactants": "Ge49–I82 and I77–I81 formed"}, {"state": "intermediate 3", "is": "a minimum", "energy_eV": 1.02, "lengths_Å": {"Ge49–I81": 5.92, "Ge41–I82": 2.67, "I81–I82": 6.3, "Ge49–Ge41": 3.79}, "other_bonds_since_the_reactants": "Ge49–I82 and I75–I81 formed"}, {"state": "saddle 3", "is": "a saddle", "energy_eV": 1.77, "lengths_Å": {"Ge49–I81": 3.42, "Ge41–I82": 2.67, "I81–I82": 3.75, "Ge49–Ge41": 3.71}, "angles_deg": {"I82–I81–Ge49": 44, "Ge41–Ge49–I81": 97, "I81–I82–Ge41": 112, "Ge49–Ge41–I82": 46}, "bonded_neighbours_Å": {"Ge41": "Ge33 2.43, Ge56 2.44, Ge36 2.49, I82 2.67", "Ge49": "I73 2.53, I82 2.68, Ge52 2.54, Ge42 2.58", "I81": "none", "I82": "Ge41 2.67, Ge49 2.68"}, "hirshfeld_charges_e": {"Ge41": 0.03, "Ge49": 0.11, "I81": -0.34, "I82": 0.13}, "gap_eV": {"r²SCAN+rVV10": 0.27, "HSE06-D3(BJ)": 0.56}, "dipole_e_Å": -0.95}, {"state": "the path's end", "is": "a minimum", "energy_eV": 1.47, "lengths_Å": {"Ge49–I81": 2.59, "Ge41–I82": 2.59, "I81–I82": 3.53, "Ge49–Ge41": 3.98}, "bonded_neighbours_Å": {"Ge41": "Ge33 2.44, Ge56 2.47, Ge36 2.51, I82 2.59", "Ge49": "Ge52 2.47, Ge42 2.65, I73 2.56, I81 2.59", "I81": "Ge49 2.59", "I82": "Ge41 2.59, I78 3.32"}, "hirshfeld_charges_e": {"Ge41": 0.03, "Ge49": 0.1, "I81": -0.07, "I82": 0.03}, "gap_eV": {"r²SCAN+rVV10": 0.96, "HSE06-D3(BJ)": 1.34}, "dipole_e_Å": -0.58, "other_bonds_since_the_reactants": "I78–I82 formed"}]}, "structures": {"about": "Positions in Å of the reacting groups and the atoms that hold them, with the vacuum along +z. The minima and saddles are r²SCAN+rVV10's. The slab is periodic in its plane, so two bonded atoms may be printed a cell apart.", "the path's start": "Ge33 2.83 5.66 12.83; Ge36 5.62 2.85 12.51; Ge41 4.32 4.17 14.20; Ge42 7.10 6.94 13.94; Ge49 6.34 5.04 15.35; Ge52 8.08 3.26 15.14; Ge56 3.32 2.21 15.32; I73 6.37 5.30 17.87; I77 -0.73 6.09 17.88; I78 3.30 9.17 17.66; I81 2.80 5.65 19.56; I82 2.81 5.64 16.87", "saddle 1": "Ge33 2.83 5.65 12.79; Ge36 5.64 2.88 12.54; Ge41 4.29 4.21 14.23; Ge42 7.14 6.95 13.95; Ge49 6.44 5.11 15.47; Ge52 8.08 3.22 15.15; Ge56 3.24 2.23 15.28; I73 7.35 5.60 17.84; I77 -0.01 5.96 17.80; I78 3.28 9.09 17.66; I81 3.36 5.74 19.73; I82 3.79 5.49 17.01", "saddle 2": "Ge33 2.71 5.67 12.68; Ge36 5.69 2.92 12.57; Ge41 4.01 4.08 14.02; Ge42 7.24 6.97 14.01; Ge49 6.92 5.30 15.85; Ge52 8.18 3.20 15.28; Ge56 3.16 2.13 15.24; I73 7.76 5.83 18.18; I77 0.74 5.92 17.78; I78 3.41 8.78 17.57; I81 3.06 5.60 19.89; I82 4.36 5.35 16.39", "saddle 3": "Ge33 2.71 5.66 12.60; Ge36 5.74 2.92 12.59; Ge41 4.02 4.11 13.94; Ge42 7.17 6.88 14.11; Ge49 6.80 5.27 16.10; Ge52 8.13 3.19 15.46; Ge56 3.18 2.20 15.20; I73 8.03 6.40 17.99; I77 0.40 6.10 17.72; I78 3.32 8.77 17.63; I81 5.56 4.09 19.06; I82 4.17 5.78 16.02", "the path's end": "Ge33 2.68 5.63 12.55; Ge36 5.69 2.92 12.63; Ge41 4.02 4.19 14.00; Ge42 7.25 6.86 14.14; Ge49 7.16 5.21 16.22; Ge52 8.38 3.23 15.39; Ge56 3.25 2.27 15.34; I73 8.31 6.22 18.27; I77 0.59 5.74 17.52; I78 3.14 8.64 17.63; I81 5.58 3.80 17.71; I82 4.15 6.23 15.60"}, "notes_on_the_results": {"doubts": ["The path's start lies 1.36 eV above the adsorbed complex. No path up to it was converged, so a higher saddle may lie there.", "One of the potential's lowest adsorbed complexes reacted as DFT relaxed it, by this step or another, so there may be a way with no barrier."]}, "run_times": ["r²SCAN+rVV10 relaxation in VASP, with the learned potential PET-MAD choosing the steps (80 atoms): 2,426 s on 16 vCPUs (AMD EPYC).", "r²SCAN+rVV10 single point in VASP, after a rough start in RPBE, 16 runs (80 to 82 atoms): 427 to 5,663 s each on 32 vCPUs (AMD EPYC, Intel Xeon).", "search for the step's paths with the learned potential PET-MAD and D3(BJ) (82 atoms): 5,018 s on 16 vCPUs (AMD EPYC).", "starts for a second search with the learned potential PET-MAD and D3(BJ) (82 atoms): 286 s on 8 vCPUs (AMD EPYC).", "searches for saddles and their ends with a learned potential, and not DFT (82 atoms): 189 s on one shared H100.", "single points on a second search's paths with the learned potential PET-MAD and D3(BJ) (82 atoms): 35 s on 4 vCPUs (Intel Xeon).", "r²SCAN+rVV10 relaxation in VASP, with the learned potential PET-MAD choosing the steps, 7 runs (80 to 82 atoms): 432 to 1,888 s each on 32 vCPUs (AMD EPYC, Intel Xeon).", "r²SCAN+rVV10 relaxation of a molecule in VASP, with the learned potential PET-MAD choosing the steps (2 atoms): 155 s on 8 vCPUs (AMD EPYC).", "r²SCAN+rVV10 single point of a molecule in VASP, after a rough start in RPBE (2 atoms): 278 s on 8 vCPUs (AMD EPYC).", "r²SCAN+rVV10 search for saddles and their ends in VASP, with the learned potential PET-MAD choosing the steps (82 atoms): 17,132 s on 32 vCPUs (AMD EPYC).", "search for the lowest product with the learned potential PET-MAD and D3(BJ) (82 atoms): 256 s on 16 vCPUs (Intel Xeon).", "first guesses at the step's saddles with the learned potential PET-MAD and D3(BJ) (82 atoms): 219 s on 16 vCPUs (Intel Xeon).", "relaxations with a learned potential, and not DFT (82 atoms): 28 s on one shared H100.", "checks of the proposed structures with the learned potential PET-MAD and D3(BJ) (82 atoms): 24 s on 8 vCPUs (AMD EPYC).", "rev-vdW-DF2 single point of a molecule in VASP, after a rough start in RPBE (2 atoms): 282 s on 8 vCPUs (AMD EPYC).", "RPBE single point of a molecule in VASP, after a rough start in RPBE (2 atoms): 59 s on 8 vCPUs (Intel Xeon).", "HSE06-D3(BJ) single point of a molecule in VASP, after a rough start in RPBE (2 atoms): 81 s on 8 vCPUs (Intel Xeon).", "rev-vdW-DF2 single point in VASP, after a rough start in RPBE, 6 runs (80 to 82 atoms): 447 to 2,010 s each on 16 vCPUs (AMD EPYC, Intel Xeon).", "RPBE single point in VASP, after a rough start in RPBE, 6 runs (80 to 82 atoms): 232 to 1,594 s each on 16 vCPUs (AMD EPYC, Intel Xeon).", "HSE06-D3(BJ) single point in VASP, after a rough start in RPBE, 6 runs (80 to 82 atoms): 848 to 17,318 s each on 32 vCPUs (AMD EPYC, Intel Xeon).", "r²SCAN+rVV10 force constants by finite differences in VASP, 6 runs (80 to 82 atoms): 4,224 to 11,233 s each on 32 vCPUs (AMD EPYC, Intel Xeon).", "r²SCAN+rVV10 force constants by finite differences in VASP (2 atoms): 332 s on 8 vCPUs (AMD EPYC).", "search for open lines to the bond with the learned potential PET-MAD and D3(BJ) (82 atoms): 157 s on 16 vCPUs (AMD EPYC).", "search for an intact product with the learned potential PET-MAD and D3(BJ) (82 atoms): 392 s on 16 vCPUs (AMD EPYC)."]}